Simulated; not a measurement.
{"formula": "RbTl2NpF8", "space_group": "I-4m2", "property": "magnetic ground state among collinear orders", "method": {"name": "r²SCAN+U (U = 1 eV on Np)", "program": "dft", "known_error": "Our tests don't give its error for the magnetic order of a compound of Np or Pu, and it can choose the wrong order, or give one to a crystal that really has none."}, "notes": ["The moments are spins alone, and a site's is that within a sphere whose radius is about 0.4 of its atom's shortest bond.", "The values with spin–orbit coupling rest on a further run, with no atom moved and the spins started along c. All the others leave it out. A small change in an actinide's spin doesn't show that the coupling matters little.", "The moments on neptunium are the spins alone, without the orbital moment, which opposes the spin and is usually as large or larger. The real moments on neptunium, and their order, may be quite different, or they may vanish.", "With spin–orbit coupling a gap in r²SCAN+U is usually too narrow, so it needn't be nearer the real one than the gap without."], "caution": "Some of these results are doubtful; see the notes after them.", "values": {"magnetic_order": "ferromagnetic", "kind_of_order_is_decided_in_this_method": false, "net_moment_μB_per_formula_unit": 2.0, "magnetisation_T": 0.1, "site_moments_μB": {"Np": 1.83}, "with_spin_orbit": {"sizes_of_spin_moments_μB": {"Np": 1.72}, "net_spin_moment_μB_per_formula_unit": 1.89}, "without_it_on_the_same_k_points": {"sizes_of_spin_moments_μB": {"Np": 1.83}, "net_spin_moment_μB_per_formula_unit": 2.0}, "list_of_orders": [{"order": "parallel spins", "energy_meV_per_magnetic_atom": 0}, {"order": "spins opposed in all of the Np–Np pairs at 6.12 Å and half at 7.47 Å", "energy_meV_per_magnetic_atom": 0.3}, {"order": "spins opposed in half of the Np–Np pairs at 6.12 Å and half at 7.47 Å", "energy_meV_per_magnetic_atom": 0.4}, {"order": "spins opposed in none of the Np–Np pairs at 6.12 Å and all at 7.47 Å", "energy_meV_per_magnetic_atom": 0.5}]}, "structure": {"cell": {"a": 6.117, "c": 12.177}, "sites": [["Rb", "2a", 0, 0, 0], ["Tl", "2b", 0, 0, 0.5], ["Tl", "2c", 0, 0.5, 0.25], ["Np", "2d", 0, 0.5, 0.75], ["F", "16j", 0.2065, 0.2928, 0.6455]], "relaxed_in": "r²SCAN+U (U = 1 eV on Np)", "starting_structure": "a calculated one from the Alexandria database"}, "ground_state": {"method": "r²SCAN+U", "program": "dft", "energy_above_hull_meV_per_atom": 69}, "notes_on_the_results": {"notes": ["By their coarse meshes of k-points, the list's energies can be several meV off.", "The lowest orders that were compared lie within 1 meV per magnetic atom of each other, so in this method the crystal would order only below about 10 K, if at all, unless other pairs of spins couple more strongly.", "The magnetic order is undecided, since the lowest states are too close to rank with confidence. One of them has opposed spins and no net moment, and the values are for another.", "This is the lowest state found from five collinear starts. The list's distances and energies, per Np, are from rougher runs with fewer k-points, on the structure relaxed from parallel spins. With the full k-points, and relaxed only where that promised a gain, the best other state lies 0.2 meV per Np higher. The gap depends on the order: in r²SCAN+U and on the same k-points, another state, with opposed spins and no net moment, has a gap that is 0.17 eV wider. The list leaves out the state without moments, which lies at +1620.", "An order of the f orbitals strains the crystal by up to 0.2%, which is averaged out in the structure that is given.", "The electrons with a U may settle in several states, and this is the lowest that a search found in this cell. The orbitals with a U have less symmetry than the starting structure, and the atoms were free to follow. A run that starts from free atoms' orbitals, with high parallel spins, ends instead in a metal. That lies 28 meV per atom above the lowest state that a search of the orbitals finds, with both on a starting guess that a learned potential had relaxed and DFT hadn't."]}}